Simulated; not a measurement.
{"formula": "MgAgSb", "space_group": "Pnma", "property": "plasma frequency and Fermi velocity", "method": {"name": "r²SCAN", "program": "The DFT code and BoltzTraP2 26.3.1", "known_error": "In our tests on 28 metals, its plasma frequencies missed the measured ones by 13% in the median and were mostly too high, most of all in the magnets Fe and FeSn, at 1.7 and 2.6 times the measured."}, "notes": ["BoltzTraP2 interpolated the bands from 360 irreducible k-points. The sums over the Fermi surface are at 300 K, without spin–orbit coupling. The plasma frequency is Drude's, unscreened. All electrons are taken to have one mean free path λ, which isn't calculated. Correlations that make electrons heavier are left out."], "caution": "The crystal's structure or ground state is in some doubt; see the notes after the results.", "structure": {"cell": {"a": 7.605, "b": 4.408, "c": 8.027}, "sites": [["Mg", "4c", 0.0457, 0.25, 0.2073], ["Ag", "4c", 0.1015, 0.25, 0.5677], ["Sb", "4c", 0.2243, 0.25, 0.8963]], "relaxed_in": "r²SCAN", "starting_structure": "a calculated one from the Open Quantum Materials Database"}, "values": {"plasma_frequency_eV": 1.83, "rms_fermi_velocity_1e5_m_per_s": 6.49, "resistivity_times_mean_free_path_1e-16_ohm_m2": 98.1, "lowest_plasma_frequency_eV": 1.5, "highest_plasma_frequency_eV": 2.34, "resistivity_times_mean_free_path_along_best_axis_1e-16_ohm_m2": 59.8, "resistivity_times_mean_free_path_along_worst_axis_1e-16_ohm_m2": 145}, "ground_state": {"method": "r²SCAN", "program": "dft", "energy_above_hull_meV_per_atom": 46, "magnetic_order": "none"}, "notes_on_the_results": {"notes": ["The plasma frequency is 2.34 eV along b, 1.52 along a and 1.50 along c, with a root mean square of 1.83. On their own k-mesh, these sums have 0.068 states per eV and atom at the Fermi level.", "The resistivity times λ is 59.8 × 10⁻¹⁶ Ω m² along b, 144 along c and 145 along a, with a harmonic mean of 98.1.", "The remaining notes are on the crystal's structure and ground state.", "Another structure of this formula, one from the Materials Project in space group F-43m, lies 27 meV per atom below the crystal.", "Another structure of this formula, a measured one (COD 1543081) in space group I-4c2, lies 24 meV per atom below the crystal."]}, "run_times": {"this_property": ["r²SCAN single point with band energies, 5 runs (12 atoms, 168 k-points): from 12 s (bands at 150 k-points) to 34 s (bands at 320 k-points) on 16 vCPUs, summing to 1.8 min.", "BoltzTraP2, band interpolation and Boltzmann transport, 3 runs (12 atoms): from 4 s (8 bands, 60 irreducible k-points) to 7 s (8 bands, 360 irreducible k-points) on 4 vCPUs (Intel Xeon), summing to 15 s.", "Together these used 29 vCPU-minutes."]}}